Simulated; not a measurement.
{"formula": "Zr3InC", "space_group": "Cmcm", "property": "surface energy and work function", "of": {"face": "(0 0 1)", "terminations": ["ZrIn, with Zr at 1.97 Å beneath it as cut", "Zr, with C at 0.36 Å beneath it as cut"]}, "method": {"name": "r²SCAN on a slab", "program": "dft", "known_error": "In our r²SCAN tests, work functions were 0.2 eV too low on average and up to 0.7 (37 faces of 16 crystals), and five elements' mean surface energies within 21% of measurement; compounds' are untested."}, "notes": ["The surface stress is rough: in our test on one face of a metal, it went from 0.8 to 1.9 N/m with the mesh and the thickness.", "The cut breaks 19.4 Zr–Zr (3.23 to 3.36 Å), 14.6 Zr–In (3.03 to 3.07 Å) and 4.9 Zr–C (2.36 Å) bonds per nm², for the two new faces together.", "The slab's two sides differ, so its energy and stress are their means, and any pair of numbers is in the order of the terminations.", "The slab is bare and stoichiometric. A learned potential (PET-OMat) chose its cut and starting positions, from which r²SCAN relaxed it, with its middle held. A reconstruction may have been missed, and no other thickness was tried."], "caution": "The crystal's structure or ground state is in some doubt; see the notes after the results.", "values": {"mean_surface_energy_J_per_m2": 1.81, "work_function_eV": [3.93, 3.51], "mean_tensile_surface_stress_averaged_over_directions_N_per_m": 2.7, "outer_atoms_move_out_from_slab_middle_A": [{"Zr": -0.19, "In": 0.15}, {"Zr": -0.03}]}, "structure": {"cell": {"a": 3.431, "b": 12.003, "c": 9.305}, "sites": [["Zr", "4c", 0, 0.0355, 0.25], ["Zr", "8f", 0, 0.3765, 0.0387], ["In", "4c", 0, 0.7479, 0.25], ["C", "4a", 0, 0, 0]], "relaxed_in": "r²SCAN", "starting_structure": "a calculated one from the Alexandria database", "slab": {"atoms": 20, "thickness_A": 18.6, "surface_cell": {"a": 3.43, "b": 6.24, "gamma": 74.0}}}, "ground_state": {"method": "r²SCAN", "program": "dft", "energy_above_hull_meV_per_atom": 0, "magnetic_order": "none"}, "notes_on_the_results": {"notes": ["The remaining notes are on the crystal's structure and ground state.", "Learned potentials relaxed some other structures of this formula and put them higher, and DFT didn't calculate them, so one may still be lower."]}, "run_times": {"this_property": ["The learned potential PET-OMat, first guess at the structure, which DFT may not use (10 atoms): 11 s on 4 vCPUs (AMD EPYC).", "The learned potential PET-OMat, screening and relaxations of candidate slabs, 3 runs (at most 112 atoms): from 39 s (1 face) to 7.1 min (14 faces) on 16 vCPUs (AMD EPYC), summing to 8.6 min.", "r²SCAN relaxation in a fixed cell, 3 runs (cell with vacuum): from 22 s (30 atoms, 44 k-points, 5 steps) to 59 s (20 atoms, 66 k-points, 5 steps) on 16 vCPUs, summing to 2.2 min.", "r²SCAN single point, 6 runs: from 12 s (10 atoms, 1,008 k-points) to 84 s (10 atoms, 1,152 k-points) on 16 vCPUs, summing to 3.7 min.", "Together these used 3.9 vCPU-hours.", "These runs were for 3 cuts of its faces together."]}}